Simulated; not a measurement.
{"formula": "Y2O3", "space_group": "C2/m", "property": "point defect", "of": {"defect": "interstitial O"}, "method": {"name": "r²SCAN supercell at one k-point, searched from several starting structures in PBEsol, relaxed in VASP, given its energies by single points in our DFT code, corrected for its size, and set against HSE06's band edges", "program": "VASP 6.6.1 for the supercells' structures, with our DFT code for their energies, our DFT code for the band edges and the permittivity, and pydefect 0.10.1 for the correction", "known_error": "This sort of defect wasn't checked systematically, but donors' levels deeper than 0.1 eV were 0.4 eV from measured ones on average, and anion vacancies' 0.6 eV; formation energies were 0.5 eV off for Schottky and Frenkel pairs, nearly all in halides, and a like calculation of neutral oxygen vacancies was 0.8 eV off. All those tests but the oxygen vacancies' had VASP's energies for the supercells, and not our DFT code's. The cells weren't relaxed again in our DFT code, which would usually change the energies only slightly."}, "notes": ["Charges from +2 to −2 were calculated, in a supercell of 75 atoms whose images lie 10.2 Å apart. There, at one mean-value k-point, away from Γ, VASP relaxed 20 defect structures with PBEsol, and then, with r²SCAN, the best at each charge that the defect held. A relaxation stops, often at its first step in the second functional, once it is predicted to gain under 4 meV more in the first or 8 meV in the second, and that gain is counted. One that runs out of steps may have up to 50 meV left. The size correction (after Kumagai and Oba) uses a static permittivity of 17 to 26 by axis.", "The remaining notes are on the crystal's structure and ground state.", "A real form can lie above another if it is made at high pressure or temperature. DFT can also misrank two forms, as r²SCAN puts rutile above anatase, and hcp Co above bcc.", "The gap in r²SCAN is typically 20 to 30% too narrow, by our tests."], "caution": "Some of these results are doubtful; see the notes after them.", "values": {"host_band_gap_eV": 5.61, "stable_charges": [1, 0, -2], "further_charges_may_be_stable": true, "transition_levels": [{"charges": "+1/0", "above_valence_band_eV": 0.32, "below_conduction_band_eV": 5.28}, {"charges": "0/-2", "above_valence_band_eV": 2.41, "below_conduction_band_eV": 3.19}], "formation_energy_with_fermi_level_at_valence_band_top_eV": {"+1": 1.33, "0": 1.65, "-1": 4.16, "-2": 6.48}, "formation_energy_with_fermi_level_in_mid_gap_eV": 0.87, "growth_for_these_energies": {"favours_the_defect": "most", "chemical_potentials_from_elements_at_0_K_eV": {"O": -1.1}, "in_equilibrium_with": ["O₂ gas at 1000 K and 1 bar"]}, "opposite_growth": {"chemical_potentials_from_elements_at_0_K_eV": {"O": -6.4}, "in_equilibrium_with": ["elemental Y"], "adds_to_formation_energy_eV": 5.3}, "unpaired_electrons": {"+1": 1, "0": 0, "-2": 0}}, "structure": {"cell": {"a": 13.947, "b": 3.489, "c": 8.613, "beta": 100.2}, "sites": [["Y", "4i", 0.1353, 0, 0.4875], ["Y", "4i", 0.1906, 0, 0.137], ["Y", "4i", 0.4671, 0, 0.1866], ["O", "2a", 0, 0, 0], ["O", "4i", 0.0291, 0, 0.6569], ["O", "4i", 0.2934, 0, 0.3767], ["O", "4i", 0.3254, 0, 0.0302], ["O", "4i", 0.3724, 0, 0.7177]], "relaxed_in": "r²SCAN", "starting_structure": "a calculated one from the Materials Project"}, "ground_state": {"method": "r²SCAN", "program": "our DFT code", "energy_above_hull_meV_per_atom": 34, "magnetic_order": "none"}, "notes_on_the_results": {"notes": ["Aligned by the mean electrostatic potential, HSE06's valence-band top lies 0.74 eV below r²SCAN's, and its conduction-band bottom 0.27 eV above r²SCAN's, whose gap is 4.59 eV with the supercell's settings. Unless it is said below, a deep level stays put while those edges move, so its depth changes by that edge's shift.", "The formation energies and levels are from single points in our DFT code with r²SCAN, at the same k-point, on the structures that VASP relaxed: the perfect cell's and the defect's at charges of +2, +1, 0, −1 and −2. The elements' energies are our DFT code's too, as the chemical potentials are. The structures, the spins, the orbitals that decide which states count and the relaxation that follows a capture are VASP's. So are r²SCAN's own gap and band edges above, and the energy by which the perfect crystal traps a carrier, which therefore compares only roughly with the energies here.", "The level (0/−2) takes more than one electron at once, but there the charge −1 lies 0.09 eV higher, so near that a negative U isn't shown.", "At a charge of −2, it has 6 Y at 2.34 to 2.46 Å and 8 O at 2.47 to 2.85 Å. At a charge of 0, it has 1 O at 1.49 Å, and one O atom has moved 0.7 Å away from it. At a charge of +1, with one unpaired electron and 67% of the atoms' spin on two O, it has 1 O at 1.46 Å.", "From its element at 0 K, whatever else that would form, it costs 1.10 eV less.", "At a charge of 0 the defect can capture an electron from the conduction-band bottom, which frees 3.10 eV. Its luminescence isn't settled, since with the atoms held the charge of −1 didn't stay on the defect, so these numbers are only for information. The atoms then rearrange, by 27.2 amu^½ Å in mass-weighted distance, and give 3.44 eV to phonons, which is more than that, so it gives off no light. Of that relaxation, 0.23 eV is the correction for the cell's size, mostly for the ions' polarisation beyond it. The motion and its forces are only those within the cell. An atom moves by 1.5 Å or more, so that distance is too long if a like site lies nearer. By the forces that set off that motion, the phonons' mean energy is 7 meV, and so the Huang–Rhys factor is 469. The two states' parabolas cross 0.01 eV up, which is the classical barrier to capture without light. Any error in HSE06's gap passes into these energies. This capture is at the level (0/−1), 2.50 eV above the valence-band top and 3.10 eV below the conduction-band bottom. That isn't among the levels above, since the state at a charge of −1 misses being stable by 0.09 eV where it comes nearest. In that state, with one unpaired electron and 57% of the atoms' spin on one O, it has 7 O at 2.34 to 2.86 Å and 6 Y at 2.42 to 2.56 Å.", "These numbers aren't settled, and are only for information. With the Fermi level at the valence-band top, the formation energy came out at 2.60 eV at a charge of +2.", "O₂ is taken as no richer than at 1000 K and 1 bar, and all else is at 0 K. With the Fermi level less than 2.37 eV below the conduction-band bottom its energy is below zero, so it would form until it had pushed the Fermi level back.", "The level (+1/0) lies inside r²SCAN's own valence band, and would leave the gap if it moved with that edge to HSE06's. By this method, the last hole at a charge of +1 is bound hardly more deeply, if at all, than one that traps itself in the perfect crystal, which gains 0.52 eV with its self-interaction avoided. So it may belong or pass to the host, and that charge may not be stable. Each charge's spin was chosen in PBEsol, at a k-point that splits degenerate levels, so a higher one may be the true one. Only its likeliest places were calculated, so a lower one may have been missed. Only the nearest neighbours are listed, so longer bonds may be left out. HSE06 often makes so wide a gap too narrow, by a few tenths of an eV or, in the widest, by over 2 eV, so levels may lie further from one edge or both than is given, and one just inside the true gap may be missed. The edges' error also passes into the formation energies of charged states, and of those with a shallow or localised carrier.", "The remaining notes are on the crystal's structure and ground state.", "The crystal lies 34 meV per atom above another structure of this formula, a measured one (COD 1513300) in space group Ia-3."]}, "run_times": {"this_property": ["Our DFT code, r²SCAN single point, 7 runs: from 8 s (15 atoms, 60 k-points) to 58 s (76 atoms, 1 k-point, spin-polarised, charged cell) on 4 vCPUs, summing to 3.7 min.", "Our DFT code, HSE06 single point with band energies (15 atoms, 36 k-points, bands at 3 k-points): 51 s on 16 vCPUs (AMD EPYC).", "Our DFT code, r²SCAN single point with band energies (15 atoms, 108 k-points, bands at 4 k-points): 9 s on 4 vCPUs (AMD EPYC).", "Our DFT code, r²SCAN DFPT Γ-point phonons, permittivity and Born charges with their ground state (15 atoms, 60 k-points, further k-points of its own for the field's response): 31 s on 16 vCPUs (Intel Xeon).", "pydefect, finite-size charge corrections, 20 runs: 2 to 3 s each on 4 vCPUs, summing to 44 s.", "Its runs, timed or not, include those on the perfect crystal, and any on an element, but not those behind its hull of competing phases."]}}